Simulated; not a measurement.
{"formula": "ScWB3", "space_group": "Cmcm", "property": "orbital make-up of the electronic states", "method": {"name": "r²SCAN, with Löwdin's projections of the states", "program": "our DFT code", "known_error": "In our tests on 61 crystals, our DFT code and VASP agreed within 0.05 eV on a centre and 1 point on a share nine times in ten, but another choice of orbitals often changes a share by 10 to 60% of itself, and typically moves a centre by 0.1 eV, or by 0.3 for an early metal's d and 0.7 for a metal's p."}, "notes": ["Our DFT code projects the states on free atoms' orbitals, made orthogonal by Löwdin's method, and our own script averages over energy, so counts and shares are approximate.", "A shell's centre is the mean energy of the middle 80% of its filled states, over all its element's atoms, and its marks are the means around their 10% and 90% points. Its count includes its share of the bonds, so a formally empty shell has one too.", "Energies are from the Fermi level, and states are counted down to −17 eV. A shell may have gaps between its marks, so its centre is a mean and needn't be a level. Weight in a distant band can pull a mark far out, and the centre too.", "Densities of states are of both spins, and are converged to about 5%, except beside narrow peaks and in dips. Those at the Fermi level are averaged over about 0.1 eV, so beside a steep edge they take in its tail.", "The rest of the states lies in shells that aren't named, such as most elements' outer s, or in no orbital, as between the atoms. Most metals' empty p shells aren't projected on, so their neighbours' counts and shares take in part of that weight.", "The d shell of Sc is wide enough to take in part of the neighbours' states, so its weight in the filled states and at the Fermi level can be too high.", "These states are calculated without spin–orbit coupling, which would split W 5d."], "values": {"filled_shells": {"Sc 3d": {"electrons_per_atom": 2.0, "centre_eV": -3.08, "lower_mark_eV": -8.7, "upper_mark_eV": -0.6}, "W 5d": {"electrons_per_atom": 4.8, "centre_eV": -3.76, "lower_mark_eV": -7.7, "upper_mark_eV": -1.0}, "B 2p": {"electrons_per_atom": 2.5, "centre_eV": -4.56, "lower_mark_eV": -9.1, "upper_mark_eV": -1.8}}, "states_at_the_fermi_level_per_eV_per_atom": 0.16, "mean_states_per_eV_per_atom_in_ranges_from_the_fermi_level": {"−1.5 to 0 eV": 0.26, "−0.3 to 0 eV": 0.19, "0 to 0.3 eV": 0.16, "0 to 1.5 eV": 0.25}, "shares_at_the_fermi_level_percent": {"W 5d": 44, "Sc 3d": 27, "B 2p": 24, "the rest": 5}, "states_at_the_fermi_level_per_eV_per_atom_of_its_element": {"Sc 3d": 0.22, "W 5d": 0.36, "B 2p": 0.065}}, "structure": {"cell": {"a": 3.326, "b": 19.226, "c": 3.105}, "sites": [["Sc", "4c", 0, 0.0712, 0.25], ["W", "4c", 0, 0.794, 0.25], ["B", "4c", 0, 0.3821, 0.25], ["B", "4c", 0, 0.4766, 0.25], ["B", "4c", 0, 0.668, 0.25]], "relaxed_in": "r²SCAN", "starting_structure": "a calculated one from the Open Quantum Materials Database"}, "ground_state": {"method": "r²SCAN", "program": "our DFT code", "energy_above_hull_meV_per_atom": 39, "magnetic_order": "none"}, "notes_on_the_results": {"notes": ["Within 1.5 eV of the Fermi level the density of states, per eV and atom and averaged over about 0.1 eV, is highest (0.46) at the upper end of that range. Within 1.5 eV of the Fermi level it is lowest (0.16) at +0.05 eV."]}, "run_times": {"this_property": ["Our DFT code, r²SCAN single point with density of states (10 atoms, 11×11×11 k-mesh, 8,400-point k-mesh for the density of states): 30 s on 16 vCPUs (AMD EPYC)."]}}